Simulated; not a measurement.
{"formula": "Zn17Al2", "space_group": "R-3m", "property": "orbital make-up of the electronic states", "method": {"name": "r²SCAN, with Löwdin's projections of the states", "program": "our DFT code", "known_error": "In our tests on 61 crystals, our DFT code and VASP agreed within 0.05 eV on a centre and 1 point on a share nine times in ten, but another choice of orbitals often changes a share by 10 to 60% of itself, and typically moves a centre by 0.1 eV, or by 0.3 for an early metal's d and 0.7 for a metal's p."}, "notes": ["Our DFT code projects the states on free atoms' orbitals, made orthogonal by Löwdin's method, and our own script averages over energy, so counts and shares are approximate.", "A shell's centre is the mean energy of the middle 80% of its filled states, over all its element's atoms, and its marks are the means around their 10% and 90% points. Its count includes its share of the bonds, so a formally empty shell has one too.", "In our tests against measurement (in arXiv:1505.05245 and arXiv:2007.11150), r²SCAN put the d states of Zn and Cd 1.6 to 3.2 eV too high.", "Energies are from the Fermi level, and states are counted down to −17 eV. A shell may have gaps between its marks, so its centre is a mean and needn't be a level. Weight in a distant band can pull a mark far out, and the centre too.", "Densities of states are of both spins, and are converged to about 5%, except beside narrow peaks and in dips. Those at the Fermi level are averaged over about 0.1 eV, so beside a steep edge they take in its tail."], "caution": "Some of these results are doubtful; see the notes after them.", "structure": {"cell": {"a": 8.632, "c": 13.685}, "sites": [["Zn", "6c", 0, 0, 0.0878], ["Zn", "9d", 0.5, 0, 0.5], ["Zn", "18f", 0.3405, 0, 0], ["Zn", "18h", 0.1642, 0.8358, 0.5033], ["Al", "6c", 0, 0, 0.2803]], "relaxed_in": "r²SCAN", "starting_structure": "a calculated one from the Alexandria database"}, "values": {"filled_shells": {"Zn 3d": {"electrons_per_atom": 10.0, "centre_eV": -7.99, "lower_mark_eV": -8.8, "upper_mark_eV": -7.4}, "Al 3p": {"electrons_per_atom": 3.1, "centre_eV": -3.97, "lower_mark_eV": -8.6, "upper_mark_eV": -1.0}}, "states_at_the_fermi_level_per_eV_per_atom": 0.32, "mean_states_per_eV_per_atom_in_ranges_from_the_fermi_level": {"−1.5 to 0 eV": 0.27, "−0.3 to 0 eV": 0.29, "0 to 0.3 eV": 0.34, "0 to 1.5 eV": 0.28}, "shares_at_the_fermi_level_percent": {"Al 3p": 10, "Zn 3d": 2, "the rest": 88}, "states_at_the_fermi_level_per_eV_per_atom_of_its_element": {"Zn 3d": 0.009, "Al 3p": 0.3}}, "ground_state": {"method": "r²SCAN", "program": "our DFT code", "energy_above_hull_meV_per_atom": 113, "magnetic_order": "none"}, "notes_on_the_results": {"notes": ["Within 1.5 eV of the Fermi level the density of states, per eV and atom and averaged over about 0.1 eV, is highest (0.35) at +0.10 eV. Within 1.5 eV of the Fermi level it is lowest (0.19) at −1.20 eV.", "The rest of the states lies in shells that aren't named, such as most elements' outer s, or in no orbital, as between the atoms. At the Fermi level it is so large that the named shells are a poor description. Most metals' empty p shells aren't projected on, so their neighbours' counts and shares take in part of that weight."]}, "run_times": {"this_property": ["Our DFT code, r²SCAN single point with density of states (19 atoms, 6×6×6 k-mesh, 10×10×10 k-mesh for the density of states): 51 s on 16 vCPUs (Intel Xeon)."]}}